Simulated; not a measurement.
{"formula": "K4GeSiSe6", "space_group": "P1", "property": "spin–orbit splittings at the band edges", "method": {"name": "r²SCAN with spin–orbit coupling", "program": "dft", "known_error": "In our tests on 11 semiconductors with no atom heavier than tellurium, r²SCAN's split-off energies were typically 5% under the measured ones (in Carrier and Wei, arXiv:cond-mat/0403409), while its gaps are usually too narrow, and its spin splittings have had only one test against measurement (Sakano et al., arXiv:1205.3005)."}, "notes": ["The bands, and so the gap, were made self-consistent with spin–orbit coupling, with no atom moved.", "Coordinates of k are in the reciprocal axes of the conventional cell.", "The remaining notes are on the crystal's structure and ground state.", "The gap in r²SCAN+rVV10 is typically 20 to 30% too narrow, by our tests."], "structure": {"cell": {"a": 6.819, "b": 7.346, "c": 8.466, "alpha": 74.27, "beta": 71.91, "gamma": 66.48}, "sites": [["K", "1a", 0, 0, 0], ["K", "1a", 0.1943, 0.403, 0.2429], ["K", "1a", 0.4533, 0.7396, 0.4342], ["K", "1a", 0.7467, 0.6573, 0.8069], ["Ge", "1a", 0.4615, 0.2578, 0.8069], ["Si", "1a", 0.737, 0.1409, 0.4359], ["Se", "1a", 0.2574, 0.5869, 0.8374], ["Se", "1a", 0.383, 0.1537, 0.589], ["Se", "1a", 0.4722, 0.0112, 0.0419], ["Se", "1a", 0.7269, 0.378, 0.207], ["Se", "1a", 0.8265, 0.2395, 0.6412], ["Se", "1a", 0.9377, 0.8239, 0.4034]], "relaxed_in": "r²SCAN+rVV10", "starting_structure": "a calculated one from the Open Quantum Materials Database"}, "values": {"r²SCAN_gap_without_the_coupling_eV": 2.16, "r²SCAN_gap_with_the_coupling_eV": 2.14, "valence_top_at": "near k = (0.04, 0.4, 0.38)", "conduction_bottom_at": "zone-boundary point k = (0, 0.5, 0)", "valence_spin_splitting_meV": 18, "conduction_spin_splitting_meV": 0, "conduction_spin_splitting_coefficient_α_eV_Å": "under 0.05"}, "ground_state": {"method": "r²SCAN+rVV10", "program": "dft", "energy_above_hull_meV_per_atom": 1, "magnetic_order": "none"}, "notes_on_the_results": {"notes": ["Without the coupling, neither edge is a threefold level that lies clear of the other bands, so no split-off energy is given.", "Spins at the valence edge: the band's two branches lie 18 meV apart. The edge lies 0.152 Å⁻¹ from the zone-boundary point k = (0, 0.5, 0.5), where time reversal makes them meet, and 21 meV higher than the band there. That is more than the splitting, so the edge has been moved by something else, and no linear coefficient describes it. Close to that point the band's branches part by 2αk, with α of 0.16 eV Å roughly along [3 −1 −2] and next to nothing across it, which doesn't count as the edge's.", "Spins at the conduction edge: the band's two branches lie within 1 meV of each other. Near the zone-boundary point k = (0, 0.5, 0) they have no splitting that is linear in k, or one with a coefficient under 0.05 eV Å. The fit gives about 0.039, which is too small to be resolved here."]}, "run_times": {"this_property": ["r²SCAN single point (12 atoms, 36 k-points): 18 s on 4 vCPUs (AMD EPYC).", "r²SCAN single point (12 atoms, 120 k-points): 19 s on 16 vCPUs (AMD EPYC).", "r²SCAN single point with band energies, 3 runs (12 atoms, 36 k-points): from 13 s (bands at 60 k-points) to 21 s (bands at 131 k-points) on 16 vCPUs (AMD EPYC), summing to 47 s.", "r²SCAN single point with band energies (12 atoms, 36 k-points, bands at 15 k-points): 24 s on 4 vCPUs (AMD EPYC).", "r²SCAN+SOC single point with band energies (12 atoms, 36 k-points, with a search for the band edges over many further k-points): 2.1 min on 16 vCPUs (Intel Xeon).", "Together these used 54 vCPU-minutes."]}}